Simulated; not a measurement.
{"formula": "ZrTa2AlC2", "space_group": "P6_3/mmc", "property": "orbital make-up of the electronic states", "method": {"name": "r²SCAN, with Löwdin's projections of the states", "program": "our DFT code", "known_error": "In our tests on 61 crystals, our DFT code and VASP agreed within 0.05 eV on a centre and 1 point on a share nine times in ten, but another choice of orbitals often changes a share by 10 to 60% of itself, and typically moves a centre by 0.1 eV, or by 0.3 for an early metal's d and 0.7 for a metal's p."}, "notes": ["Our DFT code projects the states on free atoms' orbitals, made orthogonal by Löwdin's method, and our own script averages over energy, so counts and shares are approximate.", "A shell's centre is the mean energy of the middle 80% of its filled states, over all its element's atoms, and its marks are the means around their 10% and 90% points. Its count includes its share of the bonds, so a formally empty shell has one too.", "Energies are from the Fermi level, and states are counted down to −17 eV. A shell may have gaps between its marks, so its centre is a mean and needn't be a level. Weight in a distant band can pull a mark far out, and the centre too.", "Densities of states are of both spins, and are converged to about 5%, except beside narrow peaks and in dips. Those at the Fermi level are averaged over about 0.1 eV, so beside a steep edge they take in its tail.", "The rest of the states lies in shells that aren't named, such as most elements' outer s, or in no orbital, as between the atoms. Most metals' empty p shells aren't projected on, so their neighbours' counts and shares take in part of that weight.", "These states are calculated without spin–orbit coupling, which would split Ta 5d."], "structure": {"cell": {"a": 3.163, "c": 19.276}, "sites": [["Zr", "2a", 0, 0, 0], ["Ta", "4f", "1/3", "2/3", 0.1361], ["Al", "2b", 0, 0, 0.25], ["C", "4f", "1/3", "2/3", 0.5756]], "relaxed_in": "r²SCAN", "starting_structure": "a calculated one, made by putting other elements into a structure from the Materials Project or the Crystallography Open Database and relaxing it with the learned potential PET-OMat"}, "values": {"filled_shells": {"Zr 4d": {"electrons_per_atom": 2.9, "centre_eV": null, "lower_mark_eV": null, "upper_mark_eV": -1.1}, "Ta 5d": {"electrons_per_atom": 3.9, "centre_eV": -3.3, "lower_mark_eV": null, "upper_mark_eV": -0.7}, "Al 3p": {"electrons_per_atom": 2.2, "centre_eV": -3.2, "lower_mark_eV": -7.0, "upper_mark_eV": -1.5}, "C 2p": {"electrons_per_atom": 3.3, "centre_eV": -4.21, "lower_mark_eV": -6.0, "upper_mark_eV": -2.6}}, "states_at_the_fermi_level_per_eV_per_atom": 0.24, "mean_states_per_eV_per_atom_in_ranges_from_the_fermi_level": {"−1.5 to 0 eV": 0.27, "−0.3 to 0 eV": 0.24, "0 to 0.3 eV": 0.27, "0 to 1.5 eV": 0.36}, "shares_at_the_fermi_level_percent": {"Ta 5d": 63, "C 2p": 15, "Zr 4d": 13, "Al 3p": 5, "the rest": 4}, "states_at_the_fermi_level_per_eV_per_atom_of_its_element": {"Zr 4d": 0.18, "Ta 5d": 0.44, "Al 3p": 0.071, "C 2p": 0.11}}, "ground_state": {"method": "r²SCAN", "program": "our DFT code", "energy_above_hull_meV_per_atom": 6, "magnetic_order": "none"}, "notes_on_the_results": {"notes": ["Part of Zr 4d lies far down, among the s bands, which pull its lower mark down to −10.0 eV, and can pull its centre too, which comes out at −3.98 eV, so neither is given as a value.", "Part of Ta 5d lies far down, among the s bands, which pull its lower mark down to −7.9 eV, so that isn't given as a value.", "Within 1.5 eV of the Fermi level the density of states, per eV and atom and averaged over about 0.1 eV, is highest (0.65) at the upper end of that range. Within 1.5 eV of the Fermi level it is lowest (0.16) at +0.60 eV."]}, "run_times": {"this_property": ["Our DFT code, r²SCAN single point with density of states (12 atoms, 507 k-points, 2,304-point k-mesh for the density of states): 14 s on 16 vCPUs (AMD EPYC)."]}}